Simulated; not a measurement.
{"formula": "Sr2Pd4Al3", "space_group": "Cmce", "property": "plasma frequency and Fermi velocity", "method": {"name": "r²SCAN", "program": "The DFT code and BoltzTraP2 26.3.1", "known_error": "In our tests on 28 metals, its plasma frequencies missed the measured ones by 13% in the median and were mostly too high, most of all in the magnets Fe and FeSn, at 1.7 and 2.6 times the measured."}, "notes": ["BoltzTraP2 interpolated the bands from 707 irreducible k-points. The sums over the Fermi surface are at 300 K, without spin–orbit coupling. The plasma frequency is Drude's, unscreened. All electrons are taken to have one mean free path λ, which isn't calculated. Correlations that make electrons heavier are left out."], "structure": {"cell": {"a": 5.78, "b": 15.9, "c": 7.592}, "sites": [["Sr", "8f", 0, 0.1066, 0.4113], ["Pd", "8e", 0.25, 0.4342, 0.25], ["Pd", "8f", 0, 0.1867, 0.0159], ["Al", "4a", 0, 0, 0], ["Al", "8e", 0.25, 0.2735, 0.25]], "relaxed_in": "r²SCAN", "starting_structure": "a calculated one from the Alexandria database"}, "values": {"plasma_frequency_eV": 3.47, "rms_fermi_velocity_1e5_m_per_s": 4.65, "resistivity_times_mean_free_path_1e-16_ohm_m2": 20.5, "lowest_plasma_frequency_eV": 3.0, "highest_plasma_frequency_eV": 3.89, "resistivity_times_mean_free_path_along_best_axis_1e-16_ohm_m2": 16.4, "resistivity_times_mean_free_path_along_worst_axis_1e-16_ohm_m2": 26.6}, "ground_state": {"method": "r²SCAN", "program": "dft", "energy_above_hull_meV_per_atom": 62, "magnetic_order": "none"}, "notes_on_the_results": {"notes": ["The plasma frequency is 3.89 eV along c, 3.46 along a and 3.00 along b, with a root mean square of 3.47. On their own k-mesh, these sums have 0.41 states per eV and atom at the Fermi level.", "The resistivity times λ is 16.4 × 10⁻¹⁶ Ω m² along c, 20.8 along a and 26.6 along b, with a harmonic mean of 20.5."]}, "run_times": {"this_property": ["r²SCAN single point with band energies, 7 runs (18 atoms, 144 k-points): from 16 s (bands at 50 k-points) to 70 s (bands at 707 k-points) on 16 vCPUs, summing to 5.0 min.", "BoltzTraP2, band interpolation and Boltzmann transport, 4 runs (18 atoms): from 3 s (6 bands, 50 irreducible k-points) to 6 s (7 bands, 707 irreducible k-points) on 4 vCPUs (AMD EPYC), summing to 15 s.", "Together these used 81 vCPU-minutes."]}}